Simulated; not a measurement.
{"step": "AlH(Cp)* → Al(Cp)* + H*", "abbreviations": {"Cp": "cyclopentadienyl, C5H5"}, "face": "RuAl(100)", "about": "Part of a network of reactions for the thermal atomic layer deposition of RuAl on itself. The slab was cut from the crystal at rev-vdW-DF2's lattice (a = 2.993 Å), and is 8.8 Å thick, with its lowest 57% of atoms held and Al outermost. In rev-vdW-DF2 it had the lowest surface energy of 8 endings of 5 low-index faces that aren't polar, each in its smallest cell, at chemical potentials midway between those of the film's equilibria with its two neighbouring solids. In rev-vdW-DF2's tests of this slab with Cl, CO and an adatom, a finer k-mesh than the energies' moved an energy of adsorption by up to 0.02 eV (0.9%), a wider cell (where the site was the same) by 0.02 eV (0.9%), and more held layers by 0.02 eV (1.2%), where the percentages are of those energies' mean size.", "method": "Plane-wave PAW DFT in our DFT code. rev-vdW-DF2 made the structures and vibrations, from starts that learned potentials proposed, and r²SCAN+rVV10, optB88-vdW and RPBE are single points on those structures. optB88-vdW is close kin to rev-vdW-DF2, so their agreement shows little, and RPBE has no dispersion, so it binds large fragments too weakly. A star marks what is adsorbed. Each fragment is alone in its cell on a clean face, where a film that grows is crowded and rough. Energies are electronic, with no zero-point energy unless they say so. The slab is Al48Ru36, with its lowest 48 atoms held, in a cell of 1.07 nm² by 27.5 Å, with a dipole correction. Its k-mesh is 2×2 shifted for structures and 3×3 for energies, which are extrapolated from a Gaussian smearing of 0.2 eV. Each energy had a search for lower electronic states. rev-vdW-DF2's also tested for a magnet, and the other methods have spin only where it found one. Wavenumbers are with the slab held still, so by the reduced mass the stretch of a bond to one of its atoms is too low, by up to about half where that atom is much the lighter. Reactants and products are each at their lowest found, and apart, from runs that aren't among those timed here. Atoms count as bonded within 1.22 times the sum of their covalent radii plus 0.1 Å, and hollows of different stacking aren't told apart.", "search": "The learned potential PET-MAD began 18 scans and 40 guesses with the bonds half made, and refined the lowest, which it also tried at 24 other places. Another learned potential climbed from 32 copies of the lowest tops. DFT tried 4 of the lowest paths, and a lower one may exist. Moves between sites and conformers are taken to be faster than the step. One calculator jumped between all these structures, which is the likely cause of any warning on its trajectory's energy.", "known_errors": ["Against 15 barriers of small molecules on Ru, Rh, Ir and NiAl, derived from measurements (three are those of functionals that match molecular beams, one of them RPBE), the mean absolute error was 0.41 eV (46% of the mean size) in rev-vdW-DF2, 0.50 (55%) in r²SCAN+rVV10, 0.35 (39%) in optB88-vdW and 0.16 (18%) in RPBE. On average rev-vdW-DF2 put the 7 from the gas 0.56 eV (77%) too low, the 5 splittings on the surface 0.29 eV (31%) too low and the 3 recombinations 0.28 eV (22%) too high. In rev-vdW-DF2, 29 differences between them of over 0.2 eV (0.87 on average) were 58% off, and 86% had the right sign. So rev-vdW-DF2 missed our pass mark (0.2 eV and 25%, with differences under 50% off and 85% right in sign). RPBE met it. Trends between faces are barely tested. No measured case had a halogen, a precursor or a large ligand, or was on Mo or a silicide.", "In all 26 whole reactions that were checked against tabulated enthalpies (of metal halides, carbonyls and RuO₄), all four methods put the way from the gaseous precursor to the film too far uphill, by a mean 1.6 to 1.9 eV a molecule (47% to 57% of the mean size). Their spread doesn't show this error, and how it's shared among the steps is unknown.", "A random 162 steps were searched again on PET-MAD alone, about three times as hard and from another seed. In rev-vdW-DF2 its top was over 0.1 eV lower (about 14% of a typical barrier) in 24, and that much higher in 11. Only 10 of the lower ones were converged saddles that lead to the products, and those were at most 0.5 eV lower.", "As a test of the program alone, VASP made r²SCAN+rVV10 single points on the same structures for 1099 steps of smaller fragments without spin. Its barriers differed from our DFT code's by a mean 0.004 eV (0.6% of their mean size), and by at most 0.03."], "outcome": "The top is a saddle that was converged on DFT's forces, with a negative curvature along its mode. DFT relaxations from its two sides gave the structures before and after it. Those could stop at 0.05 eV/Å, so either may be a shelf and no true minimum.", "top_above_the_reactants_eV": {"rev-vdW-DF2": 0.59, "r²SCAN+rVV10": 0.9, "optB88-vdW": 0.55, "RPBE": 0.27, "range": "0.63 eV, 109% of their mean size (0.35 eV without RPBE)"}, "reaction_energy_eV": {"rev-vdW-DF2": 0.59, "r²SCAN+rVV10": 0.91, "optB88-vdW": 0.53, "RPBE": 0.25, "range": "0.66 eV, 116% of their mean size (0.38 eV without RPBE)", "signs": "agree"}, "rates": {"about": "By transition-state theory, at kT/h over the highest in free energy of the top and the two sides, with no tunnelling, diffusion or count of equivalent paths. Where two fragments meet, a constant is per site, and is to be multiplied by both coverages. The adsorbate's atoms vibrate harmonically on a rigid slab, with imaginary modes and those under 50 cm⁻¹ raised to that, which understates the entropy of what is loosely bound.", "°C": [200, 300, 400], "forward": {"rev-vdW-DF2_zero_point_change_to_the_top_eV": -0.04, "rev-vdW-DF2_prefactor_over_the_top_at_300_°C_per_s": "2.5e+13", "log10_rate_constant_per_s": {"rev-vdW-DF2": [7.6, 8.6, 9.4], "r²SCAN+rVV10": [4.2, 5.8, 7.0], "optB88-vdW": [7.9, 8.9, 9.6], "RPBE": [10.9, 11.4, 11.7], "range": [6.7, 5.6, 4.7], "range_without_RPBE": [3.7, 3.1, 2.6]}}, "backward": {"rev-vdW-DF2_zero_point_change_to_the_top_eV": -0.02, "rev-vdW-DF2_prefactor_over_the_top_at_300_°C_per_s": "2.8e+12", "log10_rate_constant_per_s": {"rev-vdW-DF2": [12.6, 12.6, 12.6], "r²SCAN+rVV10": [12.8, 12.7, 12.7], "optB88-vdW": [12.4, 12.4, 12.5], "RPBE": [12.5, 12.5, 12.5], "range": [0.4, 0.3, 0.2], "range_without_RPBE": [0.4, 0.3, 0.2]}}}, "in_rev-vdW-DF2": {"apart": {"AlH(Cp)*": "Al to 4 Al and 1 Ru; H to 1 Al", "Al(Cp)*": "Al to 1 Al", "H*": "H to 1 Al"}, "along_the_path": {"before": {"eV_against_the_top_on_the_structures_mesh": -0.4, "parting_Al1–H12_Å": 1.85, "bonded": "Al to 2 Al; H to 1 Al"}, "top": {"eV_against_the_top_on_the_structures_mesh": 0.0, "parting_Al1–H12_Å": 2.56, "bonded": "Al to 1 Al; H to 1 Al"}, "after": {"eV_against_the_top_on_the_structures_mesh": -0.11, "parting_Al1–H12_Å": 3.86, "bonded": "Al to 1 Al; H to 1 Al"}}, "at_the_top": {"bonds_to_the_slab_Å": {"Al1–Al(s)": [2.71], "H12–Al(s)": [1.67]}, "own_bonds_Å": {"Al1–C2": 2.24, "Al1–C4": 2.25, "C2–C4": 1.43, "Al1–C6": 2.37, "C4–C6": 1.42, "Al1–C8": 2.42, "C6–C8": 1.42, "Al1–C10": 2.35, "C2–C10": 1.42, "C8–C10": 1.42}, "bader_charge_e": -0.82, "bader_charges_e": {"Al1": 0.72, "C2": -0.25, "C4": -0.24, "C6": -0.18, "C8": -0.15, "C10": -0.19}, "work_function_eV": {"clean": 3.36, "with_it": 3.37}, "largest_move_of_a_slab_atom_Å": 0.27, "wavenumbers_cm-1": "84i 20 37 41 67 97 184 231 385 408 543 571 578 774 779 802 834 836 869 874 1002 1002 1052 1054 1118 1245 1344 1347 1420 1423 1521 3123 3132 3141 3146 3155", "structure_Å": "Al1 0.00 0.00 2.52; C2 -0.03 -1.01 4.53; H3 0.71 -1.78 4.71; C4 -1.30 -1.22 3.90; H5 -1.68 -2.17 3.53; C6 -1.96 0.04 3.84; H7 -2.94 0.22 3.39; C8 -1.11 1.02 4.42; H9 -1.31 2.08 4.47; C10 0.07 0.37 4.84; H11 0.94 0.85 5.30; H12 0.77 -2.35 1.89; Al(s) 0.01 1.28 0.14; Al(s) 0.81 -2.70 0.26"}}, "run_times": ["a search for a fragment's poses with the learned potential PET-MAD (96 atoms): 749 s on 16 vCPUs (AMD EPYC).", "a search for a step's saddles with the learned potential PET-MAD (96 atoms): 1,630 s on 16 vCPUs (AMD EPYC).", "rev-vdW-DF2 search for a saddle and its ends in our DFT code, with the learned potential PET-MAD choosing the steps, 2 runs (96 atoms): 685 to 942 s each on 16 vCPUs (AMD EPYC).", "rev-vdW-DF2 relaxation of a slab in our DFT code (84 atoms): 28 s on 16 vCPUs (AMD EPYC).", "rev-vdW-DF2 single point on a slab in our DFT code, with a search for lower electronic states, 3 runs (84 to 96 atoms): 16 to 311 s each on 16 vCPUs (AMD EPYC).", "r²SCAN+rVV10 single point on a slab in our DFT code, with a search for lower electronic states, 2 runs (84 to 96 atoms): 105 to 218 s each on 16 vCPUs (AMD EPYC).", "optB88-vdW single point on a slab in our DFT code, with a search for lower electronic states, 2 runs (84 to 96 atoms): 30 to 65 s each on 16 vCPUs (AMD EPYC).", "RPBE single point on a slab in our DFT code, with a search for lower electronic states, 2 runs (84 to 96 atoms): 25 to 57 s each on 16 vCPUs (AMD EPYC).", "searches for saddles and their ends with a learned potential, and not DFT (96 atoms): 16 s on one shared H100.", "rev-vdW-DF2 force constants of an adsorbate by finite differences in our DFT code, 2 runs (96 atoms): 612 to 767 s each on 16 vCPUs (AMD EPYC)."]}